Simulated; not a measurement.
{"formula": "Rb3H3P2O8", "space_group": "C2/m", "property": "spin–orbit splittings at the band edges", "method": {"name": "r²SCAN with spin–orbit coupling", "program": "dft", "known_error": "In our tests on 11 semiconductors with no atom heavier than tellurium, r²SCAN's split-off energies were typically 5% under the measured ones (in Carrier and Wei, arXiv:cond-mat/0403409), while its gaps are usually too narrow, and its spin splittings have had only one test against measurement (Sakano et al., arXiv:1205.3005)."}, "notes": ["The bands, and so the gap, were made self-consistent with spin–orbit coupling, with no atom moved.", "The crystal has an inversion, which with time reversal keeps every level twofold, so no band's spins are split.", "Coordinates of k are in the reciprocal axes of the conventional cell.", "The remaining notes are on the crystal's structure and ground state.", "The gap in r²SCAN is typically 20 to 30% too narrow, by our tests."], "structure": {"cell": {"a": 10.696, "b": 6.048, "c": 7.448, "beta": 108.81}, "sites": [["Rb", "2a", 0, 0, 0], ["Rb", "4i", 0.2361, 0, 0.6398], ["H", "2b", 0, 0.5, 0], ["H", "4h", 0, 0.2888, 0.5], ["P", "4i", 0.4022, 0, 0.2383], ["O", "4i", 0.2683, 0, 0.2642], ["O", "4i", 0.3952, 0, 0.0273], ["O", "8j", 0.0155, 0.291, 0.668]], "relaxed_in": "r²SCAN", "starting_structure": "a calculated one from the Open Quantum Materials Database"}, "values": {"r²SCAN_gap_without_the_coupling_eV": 5.88, "r²SCAN_gap_with_the_coupling_eV": 5.88, "valence_top_at": "near k = (0.12, 0, 0.15)", "conduction_bottom_at": "Γ", "valence_spin_splitting_meV": 0, "valence_spin_splitting_coefficient_α_eV_Å": 0, "conduction_spin_splitting_meV": 0, "conduction_spin_splitting_coefficient_α_eV_Å": 0}, "ground_state": {"method": "r²SCAN", "program": "dft", "energy_above_hull_meV_per_atom": 0, "magnetic_order": "none"}, "notes_on_the_results": {"notes": ["Without the coupling, neither edge is a threefold level that lies clear of the other bands, so no split-off energy is given."]}, "run_times": {"this_property": ["r²SCAN+SOC single point with band energies (16 atoms, 45 k-points, with a search for the band edges over many further k-points): 16 s on 16 vCPUs (Intel Xeon)."]}}